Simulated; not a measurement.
{"formula": "ZnS2O6F2", "space_group": "P-3", "property": "refractive index and optical absorption", "method": {"name": "r²SCAN+rVV10 by independent particles, moved to HSE06's gap, without excitons, local fields, phonons or spin–orbit coupling", "program": "dft", "known_error": "In our tests on 54 crystals with direct gaps over 1.2 eV, it missed the refractive index measured below the gap by 3% on average, while Abbe numbers were about a quarter too high, and absorption near the edge was often only half the measured."}, "notes": ["Local fields would lower the index and the absorption most for light polarised perpendicular to its layers. In our tests on four layered semiconductors, that index less the one within the layers was 0.2 to 0.6 too high, so a large birefringence may be half the real one, and a small one many times too small or of the wrong sign.", "The onsets share the error of HSE06's gap. In our tests on 19 crystals other than halides to which it gave over 6 eV, HSE06 missed the measured gap, mostly an edge of absorption, by 0.65 eV on average, and was usually too narrow.", "The remaining notes are on the crystal's structure and ground state.", "The gap in r²SCAN+rVV10 is typically 20 to 30% too narrow, by our tests."], "structure": {"cell": {"a": 4.936, "c": 6.68}, "sites": [["Zn", "1a", 0, 0, 0], ["S", "2d", "1/3", "2/3", 0.2323], ["O", "6g", 0.0656, 0.3668, 0.1819], ["F", "2d", "1/3", "2/3", 0.4653]], "relaxed_in": "r²SCAN+rVV10", "starting_structure": "a calculated one from the Alexandria database"}, "values": {"refractive_index_at_long_wavelengths": 1.55, "electronic_permittivity": 2.41, "refractive_index_at_589_nm": 1.56, "refractive_index_at_589_nm_by_polarisation": {"across c": 1.58, "along c": 1.52}, "birefringence_at_long_wavelengths": 0.061, "birefringence_at_589_nm": 0.064, "abbe_number": 86, "onset_of_direct_absorption_at_1_per_μm_eV": 8.53, "onset_above_band_gap_eV": 1.16, "onset_of_direct_absorption_at_10_per_μm_eV": 9.15, "direct_absorption_at_589_nm_per_μm": 0, "efficiency_of_an_ideal_solar_cell_0.5_μm_thick_by_direct_absorption_percent": 0.0}, "ground_state": {"method": "r²SCAN+rVV10", "program": "dft", "energy_above_hull_meV_per_atom": 0, "magnetic_order": "none"}, "notes_on_the_results": {"notes": ["Every transition is moved up by 1.47 eV, which makes the least direct gap 8.13 eV, as in HSE06. The band gap in HSE06 is 7.37 eV, and without phonons nothing is absorbed between the two.", "The transition across r²SCAN+rVV10's least direct gap, at Γ, is forbidden or nearly so: its Kane energy 2|p|²/m is under 0.01 eV. The first transition at that point whose mean Kane energy is 1 eV or more lies 1.51 eV higher.", "Direct absorption that is under 1 per μm, but can still matter in a thick piece, begins at the least direct gap of 8.13 eV.", "Some polarisation reaches 1 per μm at 8.50 eV, and at 8.73 eV all of them do, a spread of 0.23 eV. By axis, it is first reached at 8.50 eV across c and 8.73 eV along c.", "Up to 15 eV, the mean ε₂, smoothed, has peaks of 1.0 at 9.3 eV, 4.0 at 10.9 eV and 3.3 at 11.7 eV."]}, "run_times": {"this_property": ["HSE06 single point with band energies (11 atoms, 36 k-points, bands at 2 k-points): 10 s on 16 vCPUs (AMD EPYC).", "r²SCAN+rVV10 single point with independent-particle optics, 2 runs (11 atoms, 150 k-points): 13 s (1 k-point for the optics, 25 empty bands) and 5.1 min (36 empty bands) on 4 vCPUs (AMD EPYC).", "Together these used 24 vCPU-minutes."]}}